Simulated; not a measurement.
{"material": "amorphous B₀.₇Dy₀.₃O₁.₅ on 4H-SiC", "family": "amorphous insulators on GaN and silicon carbide", "design": {"channel": "4H-SiC", "host": "B", "guest": "Dy", "share": 0.3, "nitrogen": 0}, "what": "one periodic stack of amorphous B₀.₇Dy₀.₃O₁.₅ and 4H-SiC(0001), with two interfaces", "formula": "Dy13B31C120H24O78Si120", "method": "Quenched from the melt with the learned potential PET-MAD, and partly relaxed in r²SCAN (our DFT code) with the channel's inner planes held. The barriers use this stack's line-up, HSE06 edges for the channel, and dielectric-dependent PBE0 edges for the vibrating glass. The channel is two mirrored halves, whose backs are capped with hydrogen and face each other across a gap.", "check_against_measurements": {"summary": "Barriers for holes were compared with 18 photoemission values from three groups, mostly of simple oxides on GaN. A change of insulator within one group's values was 0.63 eV off, against 1.03 eV for predicting no change, but among the metal oxides alone it was hardly better than predicting no change. Barriers for electrons failed the same check (1.6 eV off, no better than no change), and oxynitrides, the interface's own dipole and the other properties are unchecked.", "properties": {"barrier for holes": {"bar": "missed, with an error in a change of 0.63 eV, where 0.5 was allowed and predicting no change gives 1.03", "least_change_taken_as_resolved": "0.65 eV"}}, "failed": {"barrier for electrons": "an error in a change of 1.63 eV, against a bar of 0.50 and 1.60 for predicting no change"}}, "known_limit": "Against 12 measured cases on GaN and SiC, ten of this method's conduction edges were within about 0.8 eV, as often high as low. MgO's was about 3 eV too low, and that of an oxide of Al and Ti 1.5 eV too high. So a change in the barrier for electrons between insulators was no better than predicting none. Where our DFT code holds a lanthanide's 4f shell in the core, it uses pslibrary's PAW files with an added f projector. That projector was set by agreement with VASP, so a repeat in VASP isn't wholly independent.", "caveats": ["The learned potential treated Dy as Y. DFT has Dy with its 4f shell in the core, so the edges leave out any 4f levels.", "By our own rule, a cell is partly crystallised if its cations' strongest Bragg peak is over half a perfect crystal's. Glassy ones have 0.15 to 0.4 of it, and some lie between.", "The hybrid's gaps of these glasses can miss those of real films by about 2 eV either way. Silica's is 9.9 eV against a measured 8.9 (Afanas'ev and Stesmans, 2000), and MgO's barriers on GaN are 2.3 eV for holes and 0.1 for electrons, against a measured 1.2 and 2.8 (Supardan and colleagues, 2019)."], "quench_ps": 13.8, "partly_crystallised": false, "strongest_bragg_peak_of_the_cations": 0.169, "barriers_ev": {"electrons": 1.862, "holes": 3.076}, "r2scan_gap_at_one_k_point_ev": 2.978, "largest_force_left_ev_angstrom": 0.081, "structure_from_learned_potential": {"lattice_angstrom": [[9.228, 5.328, 0.0], [-9.228, 5.328, 0.0], [0.0, 0.0, 46.428]], "sites_fractional": [["Si", 0.9951, 0.4931, 0.591], ["Si", 0.1645, 0.8332, 0.5914], ["Si", 0.0006, 0.9996, 0.5906], ["Si", 0.1658, 0.3305, 0.5903], ["Si", 0.3328, 0.6626, 0.5907], ["Si", 0.3316, 0.1676, 0.5899], ["Si", 0.494, 0.4918, 0.5893], ["Si", 0.6692, 0.8452, 0.5882], ["Si", 0.4956, 0.9991, 0.591], ["Si", 0.6649, 0.3327, 0.5919], ["Si", 0.8372, 0.666, 0.5907], ["Si", 0.833, 0.1651, 0.5897], ["C", 0.165, 0.6644, 0.5783], ["C", 0.3309, 0.9988, 0.5772], ["C", 0.1653, 0.1653, 0.5761], ["C", 0.3316, 0.4982, 0.5762], ["C", 0.4974, 0.8332, 0.5768], ["C", 0.4999, 0.3309, 0.5758], ["C", 0.6662, 0.6698, 0.579], ["C", 0.8362, 0.0028, 0.5756], ["C", 0.6653, 0.1647, 0.5778], ["C", 0.8317, 0.4983, 0.577], ["C", 0.9996, 0.8324, 0.5767], ["C", 0.9979, 0.3304, 0.5767], ["Si", 0.1661, 0.6662, 0.5368], ["Si", 0.3328, 0.9997, 0.5364], ["Si", 0.1665, 0.1664, 0.536], ["Si", 0.3327, 0.4994, 0.5359], ["Si", 0.4991, 0.8333, 0.5359], ["Si", 0.4999, 0.3326, 0.5359], ["Si", 0.6668, 0.6673, 0.5366], ["Si", 0.8343, 0.0009, 0.5354], ["Si", 0.6662, 0.1666, 0.5365], ["Si", 0.8331, 0.4996, 0.5364], ["Si", 0.0003, 0.8331, 0.5362], ["Si", 0.9993, 0.3327, 0.5361], ["C", 0.1667, 0.5, 0.5226], ["C", 0.3333, 0.8333, 0.5226], ["C", 0.1667, 1.0, 0.5226], ["C", 0.3333, 0.3333, 0.5226], ["C", 0.5, 0.6667, 0.5226], ["C", 0.5, 0.1667, 0.5226], ["C", 0.6667, 0.5, 0.5226], ["C", 0.8333, 0.8333, 0.5226], ["C", 0.6667, 1.0, 0.5226], ["C", 0.8333, 0.3333, 0.5226], ["C", 0.0, 0.6667, 0.5226], ["C", 0.0, 0.1667, 0.5226], ["Si", 0.1667, 0.5, 0.4818], ["Si", 0.3333, 0.8333, 0.4818], ["Si", 0.1667, 1.0, 0.4818], ["Si", 0.3333, 0.3333, 0.4818], ["Si", 0.5, 0.6667, 0.4818], ["Si", 0.5, 0.1667, 0.4818], ["Si", 0.6667, 0.5, 0.4818], ["Si", 0.8333, 0.8333, 0.4818], ["Si", 0.6667, 1.0, 0.4818], ["Si", 0.8333, 0.3333, 0.4818], ["Si", 0.0, 0.6667, 0.4818], ["Si", 0.0, 0.1667, 0.4818], ["C", 0.1667, 0.6667, 0.4682], ["C", 0.3333, 0.0, 0.4682], ["C", 0.1667, 0.1667, 0.4682], ["C", 0.3333, 0.5, 0.4682], ["C", 0.5, 0.8333, 0.4682], ["C", 0.5, 0.3333, 0.4682], ["C", 0.6667, 0.6667, 0.4682], ["C", 0.8333, 0.0, 0.4682], ["C", 0.6667, 0.1667, 0.4682], ["C", 0.8333, 0.5, 0.4682], ["C", 0.0, 0.8333, 0.4682], ["C", 0.0, 0.3333, 0.4682], ["Si", 0.1667, 0.6667, 0.4275], ["Si", 0.3333, 0.0, 0.4275], ["Si", 0.1667, 0.1667, 0.4275], ["Si", 0.3333, 0.5, 0.4275], ["Si", 0.5, 0.8333, 0.4275], ["Si", 0.5, 0.3333, 0.4275], ["Si", 0.6667, 0.6667, 0.4275], ["Si", 0.8333, 0.0, 0.4275], ["Si", 0.6667, 0.1667, 0.4275], ["Si", 0.8333, 0.5, 0.4275], ["Si", 0.0, 0.8333, 0.4275], ["Si", 0.0, 0.3333, 0.4275], ["C", 1.0, 0.5, 0.4141], ["C", 0.1667, 0.8333, 0.4141], ["C", 0.0, 0.0, 0.4141], ["C", 0.1667, 0.3333, 0.4141], ["C", 0.3333, 0.6667, 0.4141], ["C", 0.3333, 0.1667, 0.4141], ["C", 0.5, 0.5, 0.4141], ["C", 0.6667, 0.8333, 0.4141], ["C", 0.5, 1.0, 0.4141], ["C", 0.6667, 0.3333, 0.4141], ["C", 0.8333, 0.6667, 0.4141], ["C", 0.8333, 0.1667, 0.4141], ["Si", 1.0, 0.5, 0.3733], ["Si", 0.1667, 0.8333, 0.3733], ["Si", 0.0, 0.0, 0.3733], ["Si", 0.1667, 0.3333, 0.3733], ["Si", 0.3333, 0.6667, 0.3733], ["Si", 0.3333, 0.1667, 0.3733], ["Si", 0.5, 0.5, 0.3733], ["Si", 0.6667, 0.8333, 0.3733], ["Si", 0.5, 1.0, 0.3733], ["Si", 0.6667, 0.3333, 0.3733], ["Si", 0.8333, 0.6667, 0.3733], ["Si", 0.8333, 0.1667, 0.3733], ["C", 0.1667, 0.6667, 0.3597], ["C", 0.3333, 0.0, 0.3597], ["C", 0.1667, 0.1667, 0.3597], ["C", 0.3333, 0.5, 0.3597], ["C", 0.5, 0.8333, 0.3597], ["C", 0.5, 0.3333, 0.3597], ["C", 0.6667, 0.6667, 0.3597], ["C", 0.8333, 0.0, 0.3597], ["C", 0.6667, 0.1667, 0.3597], ["C", 0.8333, 0.5, 0.3597], ["C", 0.0, 0.8333, 0.3597], ["C", 0.0, 0.3333, 0.3597], ["H", 0.1667, 0.6667, 0.3367], ["H", 0.3333, 0.0, 0.3367], ["H", 0.1667, 0.1667, 0.3367], ["H", 0.3333, 0.5, 0.3367], ["H", 0.5, 0.8333, 0.3367], ["H", 0.5, 0.3333, 0.3367], ["H", 0.6667, 0.6667, 0.3367], ["H", 0.8333, 0.0, 0.3367], ["H", 0.6667, 0.1667, 0.3367], ["H", 0.8333, 0.5, 0.3367], ["H", 0.0, 0.8333, 0.3367], ["H", 0.0, 0.3333, 0.3367], ["Si", 0.9986, 0.5021, 0.9993], ["Si", 0.1744, 0.8367, 0.0004], ["Si", 0.0025, 0.0024, 0.0019], ["Si", 0.1708, 0.3407, 0.0006], ["Si", 0.3334, 0.6617, 0.0005], ["Si", 0.3306, 0.1697, 0.0001], ["Si", 0.5002, 0.5001, 0.999], ["Si", 0.672, 0.8405, 0.9995], ["Si", 0.4959, 0.9998, 1.0], ["Si", 0.6654, 0.3348, 0.9987], ["Si", 0.8364, 0.6699, 0.9988], ["Si", 0.8326, 0.1642, 0.0001], ["C", 0.1677, 0.6668, 0.0132], ["C", 0.334, 0.0044, 0.0142], ["C", 0.1671, 0.1716, 0.014], ["C", 0.3364, 0.501, 0.015], ["C", 0.5002, 0.8336, 0.0124], ["C", 0.499, 0.3334, 0.0134], ["C", 0.6692, 0.6704, 0.012], ["C", 0.8351, 0.0017, 0.015], ["C", 0.6658, 0.1661, 0.0124], ["C", 0.8331, 0.5022, 0.013], ["C", 0.0042, 0.8338, 0.013], ["C", 0.9987, 0.3345, 0.0126], ["Si", 0.1665, 0.6664, 0.0541], ["Si", 0.3336, 0.0012, 0.0545], ["Si", 0.1672, 0.1681, 0.0545], ["Si", 0.3342, 0.5, 0.0547], ["Si", 0.5002, 0.8332, 0.0538], ["Si", 0.4997, 0.3333, 0.0538], ["Si", 0.6671, 0.6672, 0.0535], ["Si", 0.8334, 0.0002, 0.0548], ["Si", 0.6663, 0.1666, 0.0537], ["Si", 0.8331, 0.5005, 0.0538], ["Si", 0.0005, 0.8327, 0.0541], ["Si", 0.9996, 0.3335, 0.0538], ["C", 0.1667, 0.5, 0.0677], ["C", 0.3333, 0.8333, 0.0677], ["C", 0.1667, 1.0, 0.0677], ["C", 0.3333, 0.3333, 0.0677], ["C", 0.5, 0.6667, 0.0677], ["C", 0.5, 0.1667, 0.0677], ["C", 0.6667, 0.5, 0.0677], ["C", 0.8333, 0.8333, 0.0677], ["C", 0.6667, 1.0, 0.0677], ["C", 0.8333, 0.3333, 0.0677], ["C", 0.0, 0.6667, 0.0677], ["C", 0.0, 0.1667, 0.0677], ["Si", 0.1667, 0.5, 0.1085], ["Si", 0.3333, 0.8333, 0.1085], ["Si", 0.1667, 1.0, 0.1085], ["Si", 0.3333, 0.3333, 0.1085], ["Si", 0.5, 0.6667, 0.1085], ["Si", 0.5, 0.1667, 0.1085], ["Si", 0.6667, 0.5, 0.1085], ["Si", 0.8333, 0.8333, 0.1085], ["Si", 0.6667, 1.0, 0.1085], ["Si", 0.8333, 0.3333, 0.1085], ["Si", 0.0, 0.6667, 0.1085], ["Si", 0.0, 0.1667, 0.1085], ["C", 0.1667, 0.6667, 0.122], ["C", 0.3333, 0.0, 0.122], ["C", 0.1667, 0.1667, 0.122], ["C", 0.3333, 0.5, 0.122], ["C", 0.5, 0.8333, 0.122], ["C", 0.5, 0.3333, 0.122], ["C", 0.6667, 0.6667, 0.122], ["C", 0.8333, 0.0, 0.122], ["C", 0.6667, 0.1667, 0.122], ["C", 0.8333, 0.5, 0.122], ["C", 0.0, 0.8333, 0.122], ["C", 0.0, 0.3333, 0.122], ["Si", 0.1667, 0.6667, 0.1627], ["Si", 0.3333, 0.0, 0.1627], ["Si", 0.1667, 0.1667, 0.1627], ["Si", 0.3333, 0.5, 0.1627], ["Si", 0.5, 0.8333, 0.1627], ["Si", 0.5, 0.3333, 0.1627], ["Si", 0.6667, 0.6667, 0.1627], ["Si", 0.8333, 0.0, 0.1627], ["Si", 0.6667, 0.1667, 0.1627], ["Si", 0.8333, 0.5, 0.1627], ["Si", 0.0, 0.8333, 0.1627], ["Si", 0.0, 0.3333, 0.1627], ["C", 1.0, 0.5, 0.1761], ["C", 0.1667, 0.8333, 0.1761], ["C", 0.0, 0.0, 0.1761], ["C", 0.1667, 0.3333, 0.1761], ["C", 0.3333, 0.6667, 0.1761], ["C", 0.3333, 0.1667, 0.1761], ["C", 0.5, 0.5, 0.1761], ["C", 0.6667, 0.8333, 0.1761], ["C", 0.5, 1.0, 0.1761], ["C", 0.6667, 0.3333, 0.1761], ["C", 0.8333, 0.6667, 0.1761], ["C", 0.8333, 0.1667, 0.1761], ["Si", 1.0, 0.5, 0.2169], ["Si", 0.1667, 0.8333, 0.2169], ["Si", 0.0, 0.0, 0.2169], ["Si", 0.1667, 0.3333, 0.2169], ["Si", 0.3333, 0.6667, 0.2169], ["Si", 0.3333, 0.1667, 0.2169], ["Si", 0.5, 0.5, 0.2169], ["Si", 0.6667, 0.8333, 0.2169], ["Si", 0.5, 1.0, 0.2169], ["Si", 0.6667, 0.3333, 0.2169], ["Si", 0.8333, 0.6667, 0.2169], ["Si", 0.8333, 0.1667, 0.2169], ["C", 0.1667, 0.6667, 0.2305], ["C", 0.3333, 0.0, 0.2305], ["C", 0.1667, 0.1667, 0.2305], ["C", 0.3333, 0.5, 0.2305], ["C", 0.5, 0.8333, 0.2305], ["C", 0.5, 0.3333, 0.2305], ["C", 0.6667, 0.6667, 0.2305], ["C", 0.8333, 0.0, 0.2305], ["C", 0.6667, 0.1667, 0.2305], ["C", 0.8333, 0.5, 0.2305], ["C", 0.0, 0.8333, 0.2305], ["C", 0.0, 0.3333, 0.2305], ["H", 0.1667, 0.6667, 0.2536], ["H", 0.3333, 0.0, 0.2536], ["H", 0.1667, 0.1667, 0.2536], ["H", 0.3333, 0.5, 0.2536], ["H", 0.5, 0.8333, 0.2536], ["H", 0.5, 0.3333, 0.2536], ["H", 0.6667, 0.6667, 0.2536], ["H", 0.8333, 0.0, 0.2536], ["H", 0.6667, 0.1667, 0.2536], ["H", 0.8333, 0.5, 0.2536], ["H", 0.0, 0.8333, 0.2536], ["H", 0.0, 0.3333, 0.2536], ["O", 0.1572, 0.8355, 0.6268], ["Dy", 0.6549, 0.6742, 0.644], ["O", 0.5717, 0.9984, 0.8045], ["O", 0.0735, 0.8354, 0.6874], ["O", 0.8285, 0.1388, 0.9646], ["O", 0.6701, 0.3419, 0.7773], ["B", 0.9796, 0.4629, 0.8094], ["O", 0.968, 0.6342, 0.9255], ["O", 0.6548, 0.5317, 0.7529], ["O", 0.0007, 0.0048, 0.9678], ["B", 0.7308, 0.4814, 0.7665], ["O", 0.0535, 0.4709, 0.9165], ["B", 0.3565, 0.1613, 0.8222], ["O", 0.976, 0.1023, 0.76], ["O", 0.7437, 0.0118, 0.6699], ["B", 0.1911, 0.2488, 0.8299], ["B", 0.766, 0.3855, 0.6925], ["O", 0.859, 0.3265, 0.6937], ["B", 0.2032, 0.5313, 0.9034], ["B", 0.9517, 0.0941, 0.8365], ["B", 0.8003, 0.0075, 0.9526], ["O", 0.8324, 0.5311, 0.6877], ["O", 0.3117, 0.2433, 0.8374], ["O", 0.3457, 0.6598, 0.6259], ["O", 0.9634, 0.7482, 0.7333], ["O", 0.983, 0.4752, 0.626], ["O", 0.1624, 0.3299, 0.6247], ["O", 0.5662, 0.5325, 0.6793], ["O", 0.7935, 0.8225, 0.6798], ["B", 0.2985, 0.6825, 0.6522], ["O", 0.3967, 0.2127, 0.9174], ["O", 0.0002, 0.505, 0.9643], ["O", 0.3275, 0.1705, 0.6248], ["O", 0.9906, 0.1234, 0.8641], ["Dy", 0.7203, 0.6344, 0.7121], ["O", 0.2625, 0.0252, 0.8133], ["B", 0.2765, 0.5023, 0.9517], ["B", 0.006, 0.5381, 0.9357], ["B", 0.4219, 0.0996, 0.9097], ["O", 0.6815, 0.8772, 0.716], ["O", 0.3104, 0.161, 0.9648], ["O", 0.4188, 0.1783, 0.7637], ["B", 0.3344, 0.9322, 0.951], ["O", 0.0712, 0.1333, 0.8166], ["Dy", 0.4454, 0.1035, 0.7174], ["O", 0.3228, 0.2079, 0.6924], ["O", 0.1987, 0.9603, 0.7303], ["O", 0.4946, 0.4956, 0.9645], ["B", 0.6415, 0.7397, 0.8915], ["B", 0.2031, 0.21, 0.7009], ["O", 0.0646, 0.8126, 0.7808], ["B", 0.6777, 0.2364, 0.8924], ["Dy", 0.6148, 0.0005, 0.8531], ["B", 0.504, 0.8946, 0.7833], ["O", 0.7088, 0.3633, 0.9021], ["O", 0.1401, 0.1201, 0.9256], ["B", 0.9387, 0.7312, 0.9393], ["O", 0.84, 0.6636, 0.6263], ["B", 0.004, 0.9942, 0.9374], ["O", 0.9285, 0.3393, 0.7985], ["O", 0.6233, 0.3033, 0.6966], ["B", 0.7536, 0.0135, 0.6403], ["Dy", 0.9811, 0.2277, 0.9015], ["O", 0.7514, 0.1878, 0.7376], ["B", 0.8602, 0.257, 0.7196], ["Dy", 0.6176, 0.4531, 0.9317], ["Dy", 0.1656, 0.0502, 0.7711], ["Dy", 0.0386, 0.3352, 0.6582], ["B", 0.9707, 0.7107, 0.7625], ["O", 0.4661, 0.9859, 0.9647], ["O", 0.9986, 0.2774, 0.7234], ["O", 0.2986, 0.6206, 0.8457], ["Dy", 0.7926, 0.1221, 0.7814], ["O", 0.8431, 0.6765, 0.963], ["O", 0.9862, 0.8611, 0.9272], ["O", 0.4042, 0.0513, 0.6682], ["O", 0.3722, 0.8179, 0.6641], ["Dy", 0.2269, 0.8004, 0.8142], ["O", 0.3341, 0.9685, 0.9227], ["B", 0.2741, 0.163, 0.9366], ["O", 0.6654, 0.3419, 0.9645], ["O", 0.18, 0.5774, 0.6662], ["O", 0.7693, 0.1895, 0.882], ["O", 0.3636, 0.7995, 0.7821], ["O", 0.683, 0.8829, 0.6249], ["O", 0.8165, 0.0422, 0.8259], ["O", 0.8289, 0.1456, 0.6266], ["O", 0.491, 0.4794, 0.624], ["O", 0.498, 0.2349, 0.8131], ["O", 0.4916, 0.9911, 0.6261], ["O", 0.5284, 0.1174, 0.8907], ["Dy", 0.4994, 0.3186, 0.6567], ["O", 0.4865, 0.93, 0.7208], ["B", 0.5254, 0.2502, 0.7837], ["O", 0.3233, 0.6343, 0.9655], ["B", 0.3135, 0.7222, 0.8669], ["O", 0.2038, 0.8483, 0.965], ["O", 0.8771, 0.0169, 0.9276], ["O", 0.1697, 0.4281, 0.8786], ["O", 0.1976, 0.3799, 0.8302], ["O", 0.2896, 0.5001, 0.9227], ["B", 0.5844, 0.9052, 0.7319], ["B", 0.0435, 0.1971, 0.7384], ["B", 0.7395, 0.9065, 0.6885], ["O", 0.1899, 0.3695, 0.9656], ["O", 0.1789, 0.2167, 0.7306], ["O", 0.6235, 0.8306, 0.8773], ["O", 0.6559, 0.6454, 0.9046], ["O", 0.0991, 0.1823, 0.6808], ["O", 0.0375, 0.5827, 0.8223], ["B", 0.0852, 0.8508, 0.7164], ["O", 0.881, 0.5691, 0.7705], ["O", 0.2674, 0.6787, 0.894], ["Dy", 0.1623, 0.0278, 0.6555], ["O", 0.6992, 0.8766, 0.9643], ["B", 0.4221, 0.9545, 0.6526], ["Dy", 0.0082, 0.6505, 0.6555], ["B", 0.2235, 0.4756, 0.8518], ["O", 0.367, 0.8577, 0.8555], ["O", 0.605, 0.9018, 0.7619], ["O", 0.6582, 0.3309, 0.6264], ["O", 0.9954, 0.9957, 0.6252]]}, "structure_after_r2scan": {"lattice_angstrom": [[9.228, 5.328, 0.0], [-9.228, 5.328, 0.0], [0.0, 0.0, 46.428]], "sites_fractional": [["Si", 0.9951, 0.4932, 0.5908], ["Si", 0.1648, 0.8339, 0.5912], ["Si", 0.0002, 0.9995, 0.5905], ["Si", 0.166, 0.3308, 0.5902], ["Si", 0.3332, 0.663, 0.5905], ["Si", 0.3317, 0.1676, 0.5898], ["Si", 0.4942, 0.492, 0.5895], ["Si", 0.669, 0.8453, 0.5882], ["Si", 0.4955, 0.9987, 0.5908], ["Si", 0.6655, 0.3324, 0.5916], ["Si", 0.8371, 0.6658, 0.5907], ["Si", 0.833, 0.1654, 0.5891], ["C", 0.1653, 0.6647, 0.5784], ["C", 0.3313, 0.999, 0.5772], ["C", 0.1654, 0.1654, 0.5762], ["C", 0.332, 0.4985, 0.5764], ["C", 0.4975, 0.8332, 0.5768], ["C", 0.5, 0.3311, 0.576], ["C", 0.6664, 0.67, 0.5793], ["C", 0.836, 0.0027, 0.5756], ["C", 0.665, 0.1644, 0.5777], ["C", 0.8319, 0.4985, 0.5769], ["C", 0.9995, 0.8324, 0.5767], ["C", 0.9984, 0.3308, 0.5766], ["Si", 0.1662, 0.6663, 0.5368], ["Si", 0.3328, 0.9997, 0.5363], ["Si", 0.1664, 0.1663, 0.536], ["Si", 0.3327, 0.4993, 0.536], ["Si", 0.4992, 0.8333, 0.5359], ["Si", 0.4998, 0.3325, 0.5359], ["Si", 0.6668, 0.6674, 0.5366], ["Si", 0.8343, 0.0008, 0.5354], ["Si", 0.6661, 0.1664, 0.5364], ["Si", 0.8331, 0.4997, 0.5363], ["Si", 0.0003, 0.8331, 0.5362], ["Si", 0.9995, 0.3327, 0.536], ["C", 0.1667, 0.5, 0.5226], ["C", 0.3333, 0.8333, 0.5226], ["C", 0.1667, 1.0, 0.5226], ["C", 0.3333, 0.3333, 0.5226], ["C", 0.5, 0.6667, 0.5226], ["C", 0.5, 0.1667, 0.5226], ["C", 0.6667, 0.5, 0.5226], ["C", 0.8333, 0.8333, 0.5226], ["C", 0.6667, 1.0, 0.5226], ["C", 0.8333, 0.3333, 0.5226], ["C", 0.0, 0.6667, 0.5226], ["C", 0.0, 0.1667, 0.5226], ["Si", 0.1667, 0.5, 0.4818], ["Si", 0.3333, 0.8333, 0.4818], ["Si", 0.1667, 1.0, 0.4818], ["Si", 0.3333, 0.3333, 0.4818], ["Si", 0.5, 0.6667, 0.4818], ["Si", 0.5, 0.1667, 0.4818], ["Si", 0.6667, 0.5, 0.4818], ["Si", 0.8333, 0.8333, 0.4818], ["Si", 0.6667, 1.0, 0.4818], ["Si", 0.8333, 0.3333, 0.4818], ["Si", 0.0, 0.6667, 0.4818], ["Si", 0.0, 0.1667, 0.4818], ["C", 0.1667, 0.6667, 0.4682], ["C", 0.3333, 0.0, 0.4682], ["C", 0.1667, 0.1667, 0.4682], ["C", 0.3333, 0.5, 0.4682], ["C", 0.5, 0.8333, 0.4682], ["C", 0.5, 0.3333, 0.4682], ["C", 0.6667, 0.6667, 0.4682], ["C", 0.8333, 0.0, 0.4682], ["C", 0.6667, 0.1667, 0.4682], ["C", 0.8333, 0.5, 0.4682], ["C", 0.0, 0.8333, 0.4682], ["C", 0.0, 0.3333, 0.4682], ["Si", 0.1667, 0.6667, 0.4275], ["Si", 0.3333, 0.0, 0.4275], ["Si", 0.1667, 0.1667, 0.4275], ["Si", 0.3333, 0.5, 0.4275], ["Si", 0.5, 0.8333, 0.4275], ["Si", 0.5, 0.3333, 0.4275], ["Si", 0.6667, 0.6667, 0.4275], ["Si", 0.8333, 0.0, 0.4275], ["Si", 0.6667, 0.1667, 0.4275], ["Si", 0.8333, 0.5, 0.4275], ["Si", 0.0, 0.8333, 0.4275], ["Si", 0.0, 0.3333, 0.4275], ["C", 1.0, 0.5, 0.4141], ["C", 0.1667, 0.8333, 0.4141], ["C", 0.0, 0.0, 0.4141], ["C", 0.1667, 0.3333, 0.4141], ["C", 0.3333, 0.6667, 0.4141], ["C", 0.3333, 0.1667, 0.4141], ["C", 0.5, 0.5, 0.4141], ["C", 0.6667, 0.8333, 0.4141], ["C", 0.5, 1.0, 0.4141], ["C", 0.6667, 0.3333, 0.4141], ["C", 0.8333, 0.6667, 0.4141], ["C", 0.8333, 0.1667, 0.4141], ["Si", 1.0, 0.5, 0.3733], ["Si", 0.1667, 0.8333, 0.3733], ["Si", 0.0, 0.0, 0.3733], ["Si", 0.1667, 0.3333, 0.3733], ["Si", 0.3333, 0.6667, 0.3733], ["Si", 0.3333, 0.1667, 0.3733], ["Si", 0.5, 0.5, 0.3733], ["Si", 0.6667, 0.8333, 0.3733], ["Si", 0.5, 1.0, 0.3733], ["Si", 0.6667, 0.3333, 0.3733], ["Si", 0.8333, 0.6667, 0.3733], ["Si", 0.8333, 0.1667, 0.3733], ["C", 0.1667, 0.6667, 0.3597], ["C", 0.3333, 0.0, 0.3597], ["C", 0.1667, 0.1667, 0.3597], ["C", 0.3333, 0.5, 0.3597], ["C", 0.5, 0.8333, 0.3597], ["C", 0.5, 0.3333, 0.3597], ["C", 0.6667, 0.6667, 0.3597], ["C", 0.8333, 0.0, 0.3597], ["C", 0.6667, 0.1667, 0.3597], ["C", 0.8333, 0.5, 0.3597], ["C", 0.0, 0.8333, 0.3597], ["C", 0.0, 0.3333, 0.3597], ["H", 0.1667, 0.6667, 0.3367], ["H", 0.3333, 0.0, 0.3367], ["H", 0.1667, 0.1667, 0.3367], ["H", 0.3333, 0.5, 0.3367], ["H", 0.5, 0.8333, 0.3367], ["H", 0.5, 0.3333, 0.3367], ["H", 0.6667, 0.6667, 0.3367], ["H", 0.8333, 0.0, 0.3367], ["H", 0.6667, 0.1667, 0.3367], ["H", 0.8333, 0.5, 0.3367], ["H", 0.0, 0.8333, 0.3367], ["H", 0.0, 0.3333, 0.3367], ["Si", 0.9987, 0.5013, 0.9996], ["Si", 0.1742, 0.8356, 0.0005], ["Si", 0.0027, 0.0016, 0.0019], ["Si", 0.1701, 0.339, 0.0008], ["Si", 0.3329, 0.6607, 0.0005], ["Si", 0.3307, 0.1686, 0.0003], ["Si", 0.4994, 0.4988, 0.9991], ["Si", 0.6715, 0.8395, 0.9995], ["Si", 0.4959, 0.9988, 0.0], ["Si", 0.6657, 0.3338, 0.9989], ["Si", 0.8364, 0.6689, 0.9989], ["Si", 0.8327, 0.1636, 0.0001], ["C", 0.1677, 0.666, 0.0132], ["C", 0.334, 0.0036, 0.0142], ["C", 0.1672, 0.1705, 0.014], ["C", 0.336, 0.5001, 0.015], ["C", 0.5, 0.8326, 0.0123], ["C", 0.4992, 0.3326, 0.0133], ["C", 0.6691, 0.6695, 0.0117], ["C", 0.8354, 0.001, 0.0148], ["C", 0.6659, 0.1653, 0.0123], ["C", 0.8333, 0.5015, 0.013], ["C", 0.004, 0.8331, 0.0129], ["C", 0.9987, 0.3337, 0.0125], ["Si", 0.1665, 0.6663, 0.0541], ["Si", 0.3336, 0.0011, 0.0545], ["Si", 0.1672, 0.168, 0.0545], ["Si", 0.3341, 0.4998, 0.0547], ["Si", 0.5001, 0.8329, 0.0538], ["Si", 0.4995, 0.333, 0.0539], ["Si", 0.6671, 0.6671, 0.0534], ["Si", 0.8334, 0.0001, 0.0547], ["Si", 0.6662, 0.1663, 0.0537], ["Si", 0.8332, 0.5004, 0.0538], ["Si", 0.0006, 0.8325, 0.054], ["Si", 0.9994, 0.3331, 0.0539], ["C", 0.1667, 0.5, 0.0677], ["C", 0.3333, 0.8333, 0.0677], ["C", 0.1667, 1.0, 0.0677], ["C", 0.3333, 0.3333, 0.0677], ["C", 0.5, 0.6667, 0.0677], ["C", 0.5, 0.1667, 0.0677], ["C", 0.6667, 0.5, 0.0677], ["C", 0.8333, 0.8333, 0.0677], ["C", 0.6667, 1.0, 0.0677], ["C", 0.8333, 0.3333, 0.0677], ["C", 0.0, 0.6667, 0.0677], ["C", 0.0, 0.1667, 0.0677], ["Si", 0.1667, 0.5, 0.1085], ["Si", 0.3333, 0.8333, 0.1085], ["Si", 0.1667, 1.0, 0.1085], ["Si", 0.3333, 0.3333, 0.1085], ["Si", 0.5, 0.6667, 0.1085], ["Si", 0.5, 0.1667, 0.1085], ["Si", 0.6667, 0.5, 0.1085], ["Si", 0.8333, 0.8333, 0.1085], ["Si", 0.6667, 1.0, 0.1085], ["Si", 0.8333, 0.3333, 0.1085], ["Si", 0.0, 0.6667, 0.1085], ["Si", 0.0, 0.1667, 0.1085], ["C", 0.1667, 0.6667, 0.122], ["C", 0.3333, 0.0, 0.122], ["C", 0.1667, 0.1667, 0.122], ["C", 0.3333, 0.5, 0.122], ["C", 0.5, 0.8333, 0.122], ["C", 0.5, 0.3333, 0.122], ["C", 0.6667, 0.6667, 0.122], ["C", 0.8333, 0.0, 0.122], ["C", 0.6667, 0.1667, 0.122], ["C", 0.8333, 0.5, 0.122], ["C", 0.0, 0.8333, 0.122], ["C", 0.0, 0.3333, 0.122], ["Si", 0.1667, 0.6667, 0.1627], ["Si", 0.3333, 0.0, 0.1627], ["Si", 0.1667, 0.1667, 0.1627], ["Si", 0.3333, 0.5, 0.1627], ["Si", 0.5, 0.8333, 0.1627], ["Si", 0.5, 0.3333, 0.1627], ["Si", 0.6667, 0.6667, 0.1627], ["Si", 0.8333, 0.0, 0.1627], ["Si", 0.6667, 0.1667, 0.1627], ["Si", 0.8333, 0.5, 0.1627], ["Si", 0.0, 0.8333, 0.1627], ["Si", 0.0, 0.3333, 0.1627], ["C", 1.0, 0.5, 0.1761], ["C", 0.1667, 0.8333, 0.1761], ["C", 0.0, 0.0, 0.1761], ["C", 0.1667, 0.3333, 0.1761], ["C", 0.3333, 0.6667, 0.1761], ["C", 0.3333, 0.1667, 0.1761], ["C", 0.5, 0.5, 0.1761], ["C", 0.6667, 0.8333, 0.1761], ["C", 0.5, 1.0, 0.1761], ["C", 0.6667, 0.3333, 0.1761], ["C", 0.8333, 0.6667, 0.1761], ["C", 0.8333, 0.1667, 0.1761], ["Si", 1.0, 0.5, 0.2169], ["Si", 0.1667, 0.8333, 0.2169], ["Si", 0.0, 0.0, 0.2169], ["Si", 0.1667, 0.3333, 0.2169], ["Si", 0.3333, 0.6667, 0.2169], ["Si", 0.3333, 0.1667, 0.2169], ["Si", 0.5, 0.5, 0.2169], ["Si", 0.6667, 0.8333, 0.2169], ["Si", 0.5, 1.0, 0.2169], ["Si", 0.6667, 0.3333, 0.2169], ["Si", 0.8333, 0.6667, 0.2169], ["Si", 0.8333, 0.1667, 0.2169], ["C", 0.1667, 0.6667, 0.2305], ["C", 0.3333, 0.0, 0.2305], ["C", 0.1667, 0.1667, 0.2305], ["C", 0.3333, 0.5, 0.2305], ["C", 0.5, 0.8333, 0.2305], ["C", 0.5, 0.3333, 0.2305], ["C", 0.6667, 0.6667, 0.2305], ["C", 0.8333, 0.0, 0.2305], ["C", 0.6667, 0.1667, 0.2305], ["C", 0.8333, 0.5, 0.2305], ["C", 0.0, 0.8333, 0.2305], ["C", 0.0, 0.3333, 0.2305], ["H", 0.1667, 0.6667, 0.2536], ["H", 0.3333, 0.0, 0.2536], ["H", 0.1667, 0.1667, 0.2536], ["H", 0.3333, 0.5, 0.2536], ["H", 0.5, 0.8333, 0.2536], ["H", 0.5, 0.3333, 0.2536], ["H", 0.6667, 0.6667, 0.2536], ["H", 0.8333, 0.0, 0.2536], ["H", 0.6667, 0.1667, 0.2536], ["H", 0.8333, 0.5, 0.2536], ["H", 0.0, 0.8333, 0.2536], ["H", 0.0, 0.3333, 0.2536], ["O", 0.1584, 0.8376, 0.6268], ["Dy", 0.6567, 0.6754, 0.6439], ["O", 0.5845, 0.0085, 0.8073], ["O", 0.0717, 0.8359, 0.6873], ["O", 0.8299, 0.1385, 0.9643], ["O", 0.664, 0.352, 0.7781], ["B", 0.9563, 0.4633, 0.8168], ["O", 0.9751, 0.637, 0.9256], ["O", 0.6597, 0.5456, 0.7531], ["O", 0.0022, 0.0042, 0.9677], ["B", 0.7299, 0.4897, 0.767], ["O", 0.0606, 0.4742, 0.917], ["B", 0.3536, 0.1606, 0.8239], ["O", 0.9901, 0.1121, 0.7619], ["O", 0.7522, 0.0192, 0.6695], ["B", 0.1901, 0.2482, 0.8321], ["B", 0.7718, 0.383, 0.6939], ["O", 0.8644, 0.3246, 0.6964], ["B", 0.2107, 0.5327, 0.904], ["B", 0.9579, 0.0932, 0.839], ["B", 0.8001, 0.0065, 0.9527], ["O", 0.8407, 0.5284, 0.6882], ["O", 0.3071, 0.2377, 0.8403], ["O", 0.348, 0.661, 0.6259], ["O", 0.9679, 0.7473, 0.7335], ["O", 0.9826, 0.4746, 0.6258], ["O", 0.1625, 0.3296, 0.6247], ["O", 0.5742, 0.5304, 0.6788], ["O", 0.7844, 0.8206, 0.6814], ["B", 0.299, 0.6818, 0.652], ["O", 0.3996, 0.2137, 0.9175], ["O", 0.0001, 0.504, 0.9645], ["O", 0.3283, 0.1702, 0.6248], ["O", 0.0077, 0.1342, 0.8657], ["Dy", 0.7293, 0.6313, 0.7113], ["O", 0.2626, 0.0238, 0.8146], ["B", 0.28, 0.4997, 0.9521], ["B", 0.0107, 0.5397, 0.9361], ["B", 0.4263, 0.1011, 0.9105], ["O", 0.7079, 0.9135, 0.718], ["O", 0.3116, 0.1585, 0.9648], ["O", 0.4163, 0.1801, 0.7642], ["B", 0.3347, 0.9316, 0.9512], ["O", 0.0714, 0.135, 0.8177], ["Dy", 0.4428, 0.1074, 0.7172], ["O", 0.3228, 0.2089, 0.691], ["O", 0.2007, 0.9606, 0.73], ["O", 0.4911, 0.4924, 0.9645], ["B", 0.6465, 0.7388, 0.8924], ["B", 0.2037, 0.21, 0.7005], ["O", 0.0729, 0.8116, 0.7807], ["B", 0.6869, 0.2385, 0.8946], ["Dy", 0.622, 0.0033, 0.856], ["B", 0.5163, 0.9089, 0.7854], ["O", 0.7156, 0.3663, 0.903], ["O", 0.1422, 0.1208, 0.9256], ["B", 0.9411, 0.7308, 0.9394], ["O", 0.8409, 0.6637, 0.6265], ["B", 0.0042, 0.9926, 0.9376], ["O", 0.8959, 0.3319, 0.8099], ["O", 0.6282, 0.3038, 0.6974], ["B", 0.7573, 0.0159, 0.6399], ["Dy", 0.9951, 0.2323, 0.9043], ["O", 0.777, 0.2103, 0.7433], ["B", 0.8772, 0.27, 0.7234], ["Dy", 0.6203, 0.4537, 0.9328], ["Dy", 0.1695, 0.0478, 0.7716], ["Dy", 0.0353, 0.3336, 0.6575], ["B", 0.9756, 0.7105, 0.7627], ["O", 0.4663, 0.9848, 0.9648], ["O", 0.0167, 0.2913, 0.7259], ["O", 0.2888, 0.6236, 0.8453], ["Dy", 0.8089, 0.128, 0.7857], ["O", 0.8426, 0.6734, 0.9627], ["O", 0.9878, 0.8607, 0.9273], ["O", 0.4079, 0.0527, 0.6684], ["O", 0.3699, 0.8172, 0.6643], ["Dy", 0.2301, 0.8, 0.8161], ["O", 0.3355, 0.97, 0.9229], ["B", 0.2763, 0.1631, 0.9369], ["O", 0.6656, 0.3399, 0.9646], ["O", 0.1796, 0.5756, 0.6656], ["O", 0.7788, 0.1896, 0.8852], ["O", 0.3759, 0.8126, 0.7841], ["O", 0.6834, 0.8843, 0.6251], ["O", 0.8199, 0.0321, 0.8296], ["O", 0.8311, 0.1478, 0.6261], ["O", 0.4925, 0.48, 0.6243], ["O", 0.4925, 0.239, 0.8137], ["O", 0.4911, 0.99, 0.6261], ["O", 0.5364, 0.1189, 0.8923], ["Dy", 0.5038, 0.3184, 0.6561], ["O", 0.502, 0.9481, 0.7223], ["B", 0.5216, 0.2554, 0.7844], ["O", 0.3234, 0.6316, 0.9655], ["B", 0.3173, 0.7255, 0.8678], ["O", 0.204, 0.8466, 0.965], ["O", 0.8782, 0.0154, 0.9276], ["O", 0.1756, 0.4315, 0.8789], ["O", 0.2024, 0.3826, 0.8306], ["O", 0.2934, 0.4956, 0.9229], ["B", 0.6042, 0.9299, 0.7337], ["B", 0.0566, 0.2047, 0.7399], ["B", 0.7473, 0.919, 0.6896], ["O", 0.1892, 0.3665, 0.9655], ["O", 0.1857, 0.2148, 0.7305], ["O", 0.6217, 0.8252, 0.8782], ["O", 0.6671, 0.6477, 0.9051], ["O", 0.0974, 0.1831, 0.6811], ["O", 0.0265, 0.5921, 0.8254], ["B", 0.0867, 0.8511, 0.7163], ["O", 0.8813, 0.5707, 0.771], ["O", 0.279, 0.6812, 0.895], ["Dy", 0.162, 0.029, 0.655], ["O", 0.6991, 0.876, 0.9642], ["B", 0.4229, 0.9545, 0.6525], ["Dy", 0.0108, 0.6511, 0.6548], ["B", 0.223, 0.4781, 0.8518], ["O", 0.374, 0.8621, 0.8568], ["O", 0.619, 0.9211, 0.7638], ["O", 0.6619, 0.3311, 0.6261], ["O", 0.9941, 0.9958, 0.6252]]}, "definitions": "The barrier for holes is the channel's valence edge less the insulator's, and that for electrons is the insulator's conduction edge less the channel's. By our own rule, the glass's valence edge passes over one filled level for every 20 anions, which in oxides usually puts it 0.2 to 0.7 eV under the highest, and with nitrogen can put it further. Its conduction edge passes over up to as many empty levels that are spread over fewer than ten atoms.", "run_times": ["r²SCAN and HSE06 on the channel's crystal in our DFT code (8 atoms): 8 s on 16 vCPUs (Intel Xeon).", "melt, quench and vibrations of the glass with PET-MAD, 6 runs (125 atoms): 1,876 to 4,051 s each on 4 vCPUs (AMD EPYC, Intel Xeon).", "r²SCAN relaxation of the glass in our DFT code, 6 runs (125 atoms): 214 to 1,326 s each on 16 vCPUs (AMD EPYC, Intel Xeon).", "levels of the glass in our DFT code, once with HSE06 and twice with dielectric-dependent PBE0, 6 runs (125 atoms): 291 to 507 s each on 16 vCPUs (AMD EPYC, Intel Xeon).", "melt and quench of the insulator on the channel with PET-MAD, 10 runs (290 atoms): 1,054 to 2,074 s each on 16 vCPUs (AMD EPYC, Intel Xeon).", "r²SCAN relaxation of the stack in our DFT code, 10 runs (386 atoms): 244 to 635 s each on 16 vCPUs (AMD EPYC, Intel Xeon)."]}